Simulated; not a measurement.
{"formula": "Ba6BiP2Br3", "space_group": "C2/m", "property": "electric field gradients and quadrupole couplings", "method": {"name": "r²SCAN+rVV10", "program": "dft", "known_error": "In our tests on 74 crystals, 83 quadrupole couplings of various elements lay typically 10% from the measured ones, and within 25% four times in five, though small ones can be far off."}, "notes": ["The gradients are for atoms at rest. Vzz is the tensor's principal value of largest size. A coupling is the size of eQVzz/h, for the isotope's tabulated quadrupole moment Q (Stone, IAEA, INDC(NDS)-0833, 2021, and for Bi arXiv:2503.19488). A site's number counts its element's sites in the structure's order. The gradients are calculated with harder PAW data than usual, which can change the gradients at elements other than Bi by about a tenth.", "Spin–orbit coupling is left out, which can move the gradients at and beside Bi. In our tests it moved some heavy elements' by next to nothing, and Bi's in Bi₂Se₃ by over half.", "The remaining notes are on the crystal's structure and ground state.", "The ground state's two gaps alone don't show whether spin–orbit coupling has inverted the bands.", "Without spin–orbit coupling, the gap in r²SCAN+rVV10 of a compound of Pb, Bi or Po can be far wider than the real one, as it is in PbTe and Bi₂Te₃.", "With spin–orbit coupling a gap in r²SCAN+rVV10 is usually too narrow, unless the bands are inverted, so it needn't be nearer the real one than the gap without."], "structure": {"cell": {"a": 20.827, "b": 4.793, "c": 9.564, "beta": 102.66}, "sites": [["Ba", "4i", 0.1669, 0, 0.1132], ["Ba", "4i", 0.1752, 0, 0.5659], ["Ba", "4i", 0.4888, 0, 0.7474], ["Bi", "2a", 0, 0, 0], ["P", "4i", 0.3314, 0, 0.6605], ["Br", "2c", 0, 0, 0.5], ["Br", "4i", 0.3341, 0, 0.1669]], "relaxed_in": "r²SCAN+rVV10", "starting_structure": "a calculated one from the Alexandria database"}, "values": {"sites": {"Ba1": {"Vzz_1e21_V_per_m2": 4.57, "asymmetry": 0.1, "isotope": "137Ba", "quadrupole_coupling_size_MHz": 26.1, "highest_NQR_line_MHz": 13.1}, "Ba2": {"Vzz_1e21_V_per_m2": 4.7, "asymmetry": 0.27, "isotope": "137Ba", "quadrupole_coupling_size_MHz": 26.8, "highest_NQR_line_MHz": 13.6}, "Ba3": {"Vzz_1e21_V_per_m2": 4.23, "asymmetry": 0.05, "isotope": "137Ba", "quadrupole_coupling_size_MHz": 24.2, "highest_NQR_line_MHz": 12.1}, "Bi": {"Vzz_1e21_V_per_m2": 12.9, "asymmetry": 0.35, "Vzz_axis": "at 58° to its shortest bond (to Ba)", "isotope": "209Bi", "quadrupole_coupling_size_MHz": 132, "highest_NQR_line_MHz": 21.7}, "P": {"Vzz_1e21_V_per_m2": 1.26, "asymmetry": 0.36}, "Br1": {"Vzz_1e21_V_per_m2": -2.89, "asymmetry": 0.27, "isotope": "79Br", "quadrupole_coupling_size_MHz": 21.6, "highest_NQR_line_MHz": 10.9}, "Br2": {"Vzz_1e21_V_per_m2": -3.15, "asymmetry": 0.32, "isotope": "79Br", "quadrupole_coupling_size_MHz": 23.5, "highest_NQR_line_MHz": 11.9}}}, "ground_state": {"method": "r²SCAN+rVV10", "program": "dft", "energy_above_hull_meV_per_atom": 32, "magnetic_order": "none"}, "notes_on_the_results": {"notes": ["By Löwdin's projections, Bi's p orbital along the axis of Vzz holds 1.34 electrons, and the two across it 1.32 each on average. These counts move charge from anions to cations, so they compare only between sites with like neighbours, and to about 0.03 electron. In our tests an imbalance of under 0.2 electron followed the gradient poorly."]}, "run_times": {"this_property": ["r²SCAN+rVV10 single point with electric field gradients (12 atoms, 96 k-points, 800 eV cutoff): 86 s on 16 vCPUs (Intel Xeon).", "r²SCAN+rVV10 single point (12 atoms, 96 k-points): 23 s on 16 vCPUs (Intel Xeon).", "Together these used 29 vCPU-minutes."]}}